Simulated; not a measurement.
{"title": "an adsorbed NbOF taking F from the terrace, and leaving as NbOF₂, on Nb(110) with 4 F on the cell's terrace", "sort": "a metal adatom's uptake of a ligand, and its desorption", "process": "chemical etching, by neutral molecules or atoms in a vacuum, with no ions, light or solvent", "equation": "*NbOF + *F → NbOF₂(g)", "notation": "A star marks an atom or group that is bound to the metal, and (g) one molecule in the gas. The adatom is written with every ligand that touches it, whether or not that also touches the terrace.", "surface": "Nb(110), with one Nb adatom as *NbOF, and 4 further F on the terrace in each cell (3.3 per nm²). A learned potential relaxed 240 arrangements, and DFT 3 of the lowest that have just those ligands on the adatom, a further F near it and a whole terrace. The lowest that kept those ligands and the terrace in DFT is used, and another form may be lower.", "series": [{"series": "A metal's adatom takes a ligand from the terrace and desorbs (the element that it takes: F; the atoms of that element that it already has: 1; its other ligands, which are O atoms: 1; the atoms of that element on the cell's terrace: 4)", "what_changes": "the metal and its face", "here": "Nb on Nb(110)"}, {"series": "A metal's adatom takes a ligand from the terrace and desorbs (the metal and its face: Nb on Nb(110); the atoms of that element that it already has: 1; its other ligands, which are O atoms: 1; the atoms of that element on the cell's terrace: 4)", "what_changes": "the element that it takes", "here": "F"}, {"series": "A metal's adatom takes a ligand from the terrace and desorbs (the metal and its face: Nb on Nb(110); the element that it takes: F; its other ligands, which are O atoms: 1; the atoms of that element on the cell's terrace: 4)", "what_changes": "the atoms of that element that it already has", "here": 1}, {"series": "A metal's adatom takes a ligand from the terrace and desorbs (the metal and its face: Nb on Nb(110); the element that it takes: F; the atoms of that element that it already has: 1; the atoms of that element on the cell's terrace: 4)", "what_changes": "its other ligands, which are O atoms", "here": 1}, {"series": "A metal's adatom takes a ligand from the terrace and desorbs (the metal and its face: Nb on Nb(110); the element that it takes: F; the atoms of that element that it already has: 1; its other ligands, which are O atoms: 1)", "what_changes": "the atoms of that element on the cell's terrace", "here": 4}], "method": {"slab": "The slab was cut from the bulk crystal, with 4 atomic layers. The lowest 2 are held at the bulk's places. For this record DFT relaxed all but the 32 held atoms of the slab's 71 (Nb₆₅OF₅), in a periodic cell of 11.41 by 11.41 Å at 109° (1.23 nm²) that is 22.5 Å high.", "dft": "Plane-wave PAW DFT, with a cutoff of 570 eV (around which the plane waves fade out), a 3×3 mesh of k-points centred on Γ, Gaussian smearing of 0.2 eV and a dipole correction. Each gas is one molecule in a box, at the same cutoff. Structures were converged on r²SCAN+rVV10's own forces, to 0.03 eV/Å unless a doubt says otherwise, by our optimiser, in which a learned potential only chooses the next point. Each energy is then a single point with a search for lower electronic states, magnetic ones included. The values in rev-vdW-DF2 and RPBE are such single points on r²SCAN+rVV10's structures, and not those methods' own minima or saddles. RPBE has no dispersion term, so can put a state that dispersion binds, as it does a large adsorbed molecule, far too high.", "search": "Paths were searched with the potential PET-MAD (PET-MAD-S 1.6, learned from r²SCAN without spin), with D3(BJ) added. From 4 choices of reacting atoms it relaxed 425 poses with the bonds half made, tried to climb from 67 of them to saddles, and drove the bonds from 40 other starts, and found 103 paths, repeats included. The choices were of these sorts: with F pulled along the terrace; with F pulled off the terrace. 6 of the lowest paths were then tried in DFT. The record gives the lowest, preferring those without side reactions. Each saddle has a negative curvature in DFT, and was followed down on both sides. A lower path, or another reaction altogether, may exist. Beside those counts, a second search from 80 new starts, with another learned potential, offered DFT two further paths. The path that is given came from it. A further search with the first potential set a terrace's F down all around the group, and pulled it in from 8 places where it came to rest. That gave no path, or none that looked clearly better, for DFT to follow. The path leaves out a move of over 1 Å on the terrace. So a learned potential tried 364 hops, turns and uptakes, in search of a whole route, with any minima that the terrace's symmetry or an exchange of like atoms relates taken as one. DFT sized 3 routes, by a few steps of relaxation at new minima, and across the proposed modes of new saddles.", "zero_point_terms": "They are harmonic, from the vibrations of 8 atoms at and around the reacting bonds, with all the others held.", "warnings": "The optimiser's points go through the program's interface for dynamics, which can warn of a trajectory's energy whenever the search jumps to an unrelated structure. A real change of electronic state at a given structure shows against its single point, and is then listed as a doubt."}, "known_errors": ["This sort of step hasn't been checked against measurements. In a related check of 14 measured bonds of H, O, Cl and I atoms to metals, r²SCAN+rVV10 overbound by a mean 12% (28% in the four with a halogen), where RPBE erred by 5%.", "In 25 such steps whose site and path were searched again, from other seeds and harder, the barrier moved by a mean 0.09 eV (16%). It fell by 0.1 to 0.2 eV in four, and rose by 0.1 to 0.5 eV in six. ", "Energies are electronic ones, extrapolated to no smearing, with no zero-point, thermal or entropy terms and no spin–orbit coupling. They hold for this slab and coverage, and the slab's size wasn't varied for this case.", "The adatom stands for one that a step edge, an ion or earlier etching has supplied, and the cost of making it isn't included. Real metals often etch through a thicker reacted layer, or as dimers and trimers, which weren't calculated."], "doubts": ["The leaving molecule has an open shell, for which semilocal DFT without spin–orbit coupling is less sure. That bears only on the energies to the gas.", "Some of these results are doubtful; see the notes after them."], "reacting_bonds": {"mechanism_searched": "The adatom binds one more F, which may also stay bound to the terrace. The path ends at the adsorbed NbOF₂, if that has a minimum, and the desorption is then given only as an energy.", "bonds_to_form": ["Nb65–F69"], "bonds_free_to_break_or_stay": ["Nb61–F69", "Nb62–F69"]}, "outcome": "One saddle was found on the path. The step's largest rise is from the surface before the step to the products apart. The path's end is barely a minimum, and would hardly last. The barrier counts from before a move of 1.6 Å to the path's start, whose own saddle wasn't located. At the path's end the new ligand is on 2 terrace atoms.", "values": [{"quantity": "barrier", "definition": "The energy of the saddle less that of the surface before the step. The path itself starts 0.24 eV above the latter, and no saddle between those two was converged.", "eV": {"r²SCAN+rVV10": 0.63, "rev-vdW-DF2": 0.55, "RPBE": 0.37}, "agreement": "The slab's 2 methods with dispersion span 0.08 eV, or 13% of r²SCAN+rVV10's value.", "zero_point_term_to_add_eV": {"r²SCAN+rVV10": -0.01}}, {"quantity": "reverse barrier", "definition": "The energy of the saddle less that of the path's end.", "eV": {"r²SCAN+rVV10": 0.02, "rev-vdW-DF2": 0.03, "RPBE": 0.04}, "agreement": "The slab's 2 methods with dispersion span 0.01 eV.", "zero_point_term_to_add_eV": {"r²SCAN+rVV10": -0.01}}, {"quantity": "largest rise", "definition": "Each method's own largest rise from one state to a later one, between the reactants and the products, among the states that it calculated. In r²SCAN+rVV10 it's from the surface before the step to the products apart.", "eV": {"r²SCAN+rVV10": 5.0, "rev-vdW-DF2": 4.41, "RPBE": 2.94}, "agreement": "The slab's 2 methods with dispersion span 0.59 eV, or 12% of r²SCAN+rVV10's value.", "zero_point_term_to_add_eV": {"r²SCAN+rVV10": -0.02}}, {"quantity": "reaction energy", "definition": "The energy of the products apart less that of the surface before the step. It's negative where the step releases energy. The surface after is the lowest of 3 relaxed forms.", "eV": {"r²SCAN+rVV10": 5.0, "rev-vdW-DF2": 4.41, "RPBE": 2.94}, "agreement": "The slab's 2 methods with dispersion agree on the sign, and span 0.59 eV, or 12% of r²SCAN+rVV10's value. RPBE, without dispersion, has the same sign as r²SCAN+rVV10.", "zero_point_term_to_add_eV": {"r²SCAN+rVV10": -0.02}}, {"quantity": "reaction energy before anything leaves", "definition": "The energy of the path's end less that of the surface before the step. The path's end may not be the adsorbed product's lowest form.", "eV": {"r²SCAN+rVV10": 0.61, "rev-vdW-DF2": 0.52, "RPBE": 0.33}, "agreement": "The slab's 2 methods with dispersion agree on the sign, and span 0.09 eV, or 15% of r²SCAN+rVV10's value. RPBE, without dispersion, has the same sign as r²SCAN+rVV10.", "zero_point_term_to_add_eV": {"r²SCAN+rVV10": 0.0}}, {"quantity": "desorption energy of what leaves", "definition": "The energy of the products apart less that of the path's end. It includes the surface's relaxation afterwards, and no barrier to it was searched for. The path's end may not be the adsorbed product's lowest form.", "eV": {"r²SCAN+rVV10": 4.39, "rev-vdW-DF2": 3.88, "RPBE": 2.61}, "agreement": "The slab's 2 methods with dispersion agree on the sign, and span 0.51 eV, or 12% of r²SCAN+rVV10's value. RPBE, without dispersion, has the same sign as r²SCAN+rVV10.", "zero_point_term_to_add_eV": {"r²SCAN+rVV10": -0.02}}, {"quantity": "reaction energy to the lowest adsorbed product found", "definition": "The energy of the lowest adsorbed product found, less that of the surface before the step. It came from a later check, which compared the minima that DFT had already met with any new ones that a learned potential proposed and DFT relaxed. No path to it is given. In it the adatom is on 3 terrace atoms, and has F at 1.89 Å (clear of the terrace), O at 2.01 Å (on 3 terrace atoms) and F at 2.08 Å (on 2 terrace atoms).", "eV": {"r²SCAN+rVV10": 0.45, "rev-vdW-DF2": 0.31}}, {"quantity": "desorption energy from the lowest adsorbed product found", "definition": "The energy of the products apart less that of this adsorbed product. No barrier to it was searched for.", "eV": {"r²SCAN+rVV10": 4.55, "rev-vdW-DF2": 4.1, "RPBE": 2.78}, "agreement": "The slab's 2 methods with dispersion agree on the sign, and span 0.45 eV, or 10% of r²SCAN+rVV10's value. RPBE, without dispersion, has the same sign as r²SCAN+rVV10."}], "rate_constants": {"about": "log₁₀ of rates in s⁻¹ over one saddle at one site, by harmonic transition-state theory. Each takes its method's energies, and r²SCAN+rVV10's quantum vibrations of the atoms that the zero-point terms cover, with those under 50 cm⁻¹ raised to that. The spread is that of the methods with dispersion. It isn't the whole error, since tunnelling, other paths, anharmonic motion and the other atoms' entropy are left out. None is given where a barrier is too low for the theory, or from a molecule that the method binds by under 3kT. They haven't been checked against measurements, and aren't rates of growth or etching.", "tables": [{"of": "From the surface before the step over the saddle. The products lie above this saddle, so the whole step can be far slower.", "rates": [{"celsius": 25, "log10_per_second": {"r²SCAN+rVV10": 2.5, "rev-vdW-DF2": 3.8, "RPBE": 6.9}, "spread_in_decades": 1.3}, {"celsius": 250, "log10_per_second": {"r²SCAN+rVV10": 7.1, "rev-vdW-DF2": 7.9, "RPBE": 9.7}, "spread_in_decades": 0.8}, {"celsius": 600, "log10_per_second": {"r²SCAN+rVV10": 9.6, "rev-vdW-DF2": 10.0, "RPBE": 11.1}, "spread_in_decades": 0.4}]}]}, "notes": ["In the surface after the step the other adsorbed F atoms are in the lowest arrangement that was relaxed for this record, so the energies to the gas include their rearranging.", "rev-vdW-DF2's values are less sure, since the program warned of the saddle and the path's end (density in vacuum).", "RPBE's values are less sure, since the program warned of the saddle and the path's end (density in vacuum)."], "states": {"about": "All of these are r²SCAN+rVV10's, unless a key names another method. An atom's number is its place in the cell, and a bonded neighbour is any atom within about 1.3 times the sum of the covalent radii, which at a saddle can be a mere contact. Energies count from the surface before the step, with any arriving gas far away. An imaginary wavenumber is from DFT's curvature along a direction that the optimiser's model gave, so its size is a lower limit. Atoms' moments are Hirshfeld's. Where a molecule has no bound empty level, its LUMO is a state of its box. A d band's centre is taken from 10 eV below the Fermi level to 5 eV above. The dipole is the whole cell's, and is positive where its positive end is on top.", "in_order": [{"state": "the surface before the step", "is": "a minimum", "energy_eV": 0.0, "lengths_Å": {"Nb65–F69": 4.67, "Nb61–F69": 2.22, "Nb62–F69": 2.29}, "bonded_neighbours_Å": {"Nb61": "F69 2.22, 10 Nb at 2.81 to 3.38", "Nb62": "F69 2.29, 10 Nb at 2.77 to 3.33", "Nb65": "O66 2.05, F67 2.05, Nb54 2.54, Nb53 2.55, Nb49 3.10, Nb58 3.25", "F69": "Nb50 2.22, Nb61 2.22, Nb62 2.29"}, "bader_charges_e": {"Nb61": 0.18, "Nb62": 0.13, "Nb65": 0.83, "F69": -0.79}, "work_function_eV": 4.2, "d_band_centres_from_the_fermi_level_eV": {"Nb61": 0.72, "Nb62": 0.78, "Nb65": 0.41}, "dipole_e_Å": 0.35}, {"state": "the path's start", "is": "a minimum", "energy_eV": 0.24, "lengths_Å": {"Nb65–F69": 3.71, "Nb61–F69": 2.19, "Nb62–F69": 2.24}, "other_bonds_since_the_reactants": "Nb50–Nb65 and Nb54–O66 formed, and Nb49–F67, Nb57–O66 and Nb58–Nb65 parted"}, {"state": "the saddle", "is": "a saddle", "energy_eV": 0.63, "lengths_Å": {"Nb65–F69": 2.3, "Nb61–F69": 2.68, "Nb62–F69": 3.61}, "angles_deg": {"Nb61–F69–Nb65": 149, "Nb62–F69–Nb65": 141}, "imaginary_wavenumber_per_cm": 53, "bonded_neighbours_Å": {"Nb61": "10 Nb at 2.70 to 3.40", "Nb62": "10 Nb at 2.75 to 3.35", "Nb65": "F67 1.90, F69 2.30, O66 1.98, Nb54 2.58, Nb49 2.83, Nb53 3.05, Nb50 3.16", "F69": "Nb50 2.23, Nb49 2.29, Nb65 2.30"}, "bader_charges_e": {"Nb61": 0.02, "Nb62": -0.14, "Nb65": 1.27, "F69": -0.8}, "work_function_eV": 4.66, "dipole_e_Å": 0.03, "other_bonds_since_the_reactants": "Nb49–F69, Nb50–Nb65 and Nb54–O66 formed, and Nb49–F67, Nb57–O66 and Nb58–Nb65 parted"}, {"state": "the path's end", "is": "a minimum", "energy_eV": 0.61, "lengths_Å": {"Nb65–F69": 2.14, "Nb61–F69": 3.08, "Nb62–F69": 3.85}, "bonded_neighbours_Å": {"Nb61": "10 Nb at 2.66 to 3.45", "Nb62": "10 Nb at 2.77 to 3.35", "Nb65": "F67 1.90, F69 2.14, O66 2.00, Nb54 2.51, Nb49 2.99, Nb53 3.09, Nb50 3.16", "F69": "Nb65 2.14, Nb50 2.26, Nb49 2.31"}, "bader_charges_e": {"Nb61": -0.05, "Nb62": -0.14, "Nb65": 1.38, "F69": -0.79}, "work_function_eV": 4.65, "dipole_e_Å": 0.04, "other_bonds_since_the_reactants": "Nb49–F69, Nb50–Nb65 and Nb54–O66 formed, and Nb49–F67, Nb53–Nb65, Nb57–O66 and Nb58–Nb65 parted"}, {"state": "the surface after the step", "is": "a minimum", "bonded_neighbours_Å": {"Nb61": "F70 2.30, 10 Nb at 2.77 to 3.30", "Nb62": "F71 2.20, 10 Nb at 2.76 to 3.32"}, "bader_charges_e": {"Nb61": 0.11, "Nb62": 0.17}, "work_function_eV": 4.5, "dipole_e_Å": 0.14}, {"state": "the leaving gas", "is": "a molecule of NbOF₂", "lengths_Å": {"Nb65–F69": 1.88}, "bonded_neighbours_Å": {"Nb65": "O66 1.69, F67 1.88, F69 1.88", "F69": "Nb65 1.88"}, "bader_charges_e": {"Nb65": 2.25, "F69": -0.67}, "moments_muB": {"molecule": 1.0, "Nb65": 0.98}, "homo_lumo_gap_eV": {"r²SCAN+rVV10": 2.18}}]}, "structures": {"about": "Positions in Å of the reacting groups and the atoms that hold them, with the vacuum along +z. The minima and saddles are r²SCAN+rVV10's. The slab is periodic in its plane, so two bonded atoms may be printed a cell apart.", "the path's start": "Nb49 3.87 5.38 12.87; Nb50 2.83 8.15 12.98; Nb53 6.64 5.35 12.85; Nb54 5.64 8.18 12.80; Nb58 8.47 8.03 13.03; Nb61 0.89 5.41 12.99; Nb62 -0.13 8.11 12.94; Nb65 4.99 6.77 14.91; O66 6.90 6.91 14.22; F67 3.65 7.17 16.19; F69 1.35 7.11 14.29", "the saddle": "Nb49 3.88 5.37 12.87; Nb50 2.83 8.18 12.94; Nb53 6.59 5.36 12.91; Nb54 5.65 8.23 12.79; Nb58 8.47 8.02 13.04; Nb61 0.90 5.38 12.94; Nb62 -0.12 8.10 12.92; Nb65 4.96 6.97 14.94; O66 6.83 6.96 14.26; F67 4.23 7.39 16.64; F69 2.75 6.56 14.47", "the path's end": "Nb49 3.90 5.39 12.90; Nb50 2.84 8.18 12.96; Nb53 6.57 5.39 12.94; Nb54 5.69 8.24 12.76; Nb58 8.51 8.02 13.02; Nb61 0.85 5.36 12.89; Nb62 -0.10 8.09 12.93; Nb65 5.09 7.20 14.96; O66 6.94 6.99 14.25; F67 4.55 7.94 16.63; F69 3.04 6.66 14.63"}, "notes_on_the_results": {"doubts": ["The program warned of the electronic state or energy of the saddle (density in vacuum).", "The program warned of the electronic state or energy of the path's end (density in vacuum)."]}, "run_times": ["search for an adatom's site with the learned potential PET-MAD and D3(BJ), 2 runs (71 atoms): 405 to 473 s each on 16 vCPUs (AMD EPYC).", "r²SCAN+rVV10 relaxation, with the learned potential PET-MAD choosing the steps, 12 runs (67 to 71 atoms): 176 to 512 s each on 16 vCPUs (AMD EPYC, AMD EPYC 9755, Intel Xeon, Intel Xeon 6975P-C, Intel Xeon Platinum 8175M).", "r²SCAN+rVV10 single point, with a search for lower electronic states, 15 runs (67 to 71 atoms): 828 to 3,440 s each on 16 vCPUs (AMD EPYC, AMD EPYC 9755, Intel Xeon).", "r²SCAN+rVV10 relaxations of a molecule in the DFT code, from several shapes and spins (4 atoms): 511 s on 8 vCPUs (AMD EPYC).", "starts for a second search with the learned potential PET-MAD and D3(BJ), 2 runs (71 atoms): 172 to 318 s each on 8 vCPUs (AMD EPYC, Intel Xeon).", "searches for saddles and their ends with a learned potential, and not DFT, 9 runs (71 atoms): 12 to 123 s each on one shared H100.", "single points on a second search's paths with the learned potential PET-MAD and D3(BJ), 2 runs (71 atoms): 74 to 132 s each on 4 vCPUs (AMD EPYC, Intel Xeon).", "search for the step's paths with the learned potential PET-MAD and D3(BJ), 2 runs (71 atoms): 1,770 to 3,039 s each on 16 vCPUs (AMD EPYC).", "r²SCAN+rVV10 search for saddles and their ends in the DFT code, with the learned potential PET-MAD choosing the steps (71 atoms): 6,019 s on 16 vCPUs (AMD EPYC).", "relaxations with the learned potential PET-MAD and D3(BJ) (67 atoms): 256 s on 8 vCPUs (AMD EPYC).", "r²SCAN+rVV10 relaxation of a molecule in the DFT code, with the learned potential PET-MAD choosing the steps, 2 runs (4 atoms): 92 to 364 s each on 8 vCPUs (AMD EPYC, Intel Xeon).", "r²SCAN+rVV10 single point of a molecule in the DFT code, with a search for lower electronic states, 2 runs (4 atoms): 60 to 99 s each on 8 vCPUs (AMD EPYC, Intel Xeon).", "rev-vdW-DF2 single point of a molecule in the DFT code, with a search for lower electronic states (4 atoms): 75 s on 8 vCPUs (AMD EPYC 9755).", "RPBE single point of a molecule in the DFT code, with a search for lower electronic states (4 atoms): 28 s on 8 vCPUs (AMD EPYC 9755).", "rev-vdW-DF2 single point, with a search for lower electronic states, 2 runs (71 atoms): 302 to 510 s each on 16 vCPUs (AMD EPYC, Intel Xeon 6975P-C).", "RPBE single point, with a search for lower electronic states, 2 runs (71 atoms): 641 to 669 s each on 16 vCPUs (AMD EPYC 9755, Intel Xeon 6975P-C).", "rev-vdW-DF2 single points on 3 structures in the DFT code, with a search for lower electronic states (71 atoms): 861 s on 16 vCPUs (AMD EPYC).", "RPBE single points on 3 structures in the DFT code, with a search for lower electronic states (71 atoms): 1,863 s on 16 vCPUs (Intel Xeon).", "r²SCAN+rVV10 force constants by finite differences in the DFT code, 4 runs (67 to 71 atoms): 718 to 4,560 s each on 16 vCPUs (AMD EPYC, AMD EPYC 9755, Intel Xeon).", "r²SCAN+rVV10 force constants by finite differences in the DFT code (4 atoms): 393 s on 8 vCPUs (AMD EPYC 9755).", "search for paths from an adatom's other sides with the learned potential PET-MAD and D3(BJ) (71 atoms): 912 s on 16 vCPUs (Intel Xeon).", "relaxations with a learned potential, and not DFT (71 atoms): 1 s on one shared H100.", "r²SCAN+rVV10 rough relaxation of a proposed saddle across its mode in the DFT code, with the learned potential PET-MAD choosing the steps, 4 runs (71 atoms): 215 to 283 s each on 16 vCPUs (AMD EPYC 9755).", "r²SCAN+rVV10 rough relaxation of a proposed minimum in the DFT code, with the learned potential PET-MAD choosing the steps (71 atoms): 195 s on 16 vCPUs (Intel Xeon 6975P-C)."]}